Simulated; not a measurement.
{"material": "amorphous Al₂Sn₂O₇ on monolayer WSe₂", "family": "amorphous insulators on monolayer channels", "design": {"channel": "WSe2", "host": "Sn", "guest": "Al", "share": 0.5, "nitrogen": 0}, "what": "one cell of amorphous Al₂Sn₂O₇", "formula": "Al22Sn22O77", "method": "Quenched from the melt with the learned potential PET-MAD, which also gave the vibrations, and relaxed with its cell in r²SCAN (our DFT code). The gap with vibrations is from one snapshot, so its difference from the gap at rest is noisy. A gap is at Γ. It passes over one filled level for every 20 anions, and up to as many empty ones that are spread over fewer than ten atoms. The optical permittivity is from r²SCAN in VASP.", "check_against_measurements": {"summary": "This method failed its check, against 20 barriers for holes by photoemission on MoS₂ and WS₂ of one or more layers. A change of insulator was 1.31 eV off (root mean square), where 0.5 was allowed and predicting no change gives 1.28. The values were 1.0 eV off, and the worst, one each of TiO₂ and ZnO, 2.5 eV. Three changes of channel on silica were 0.95 eV off, against 0.57. Six conduction edges by internal photoemission were from 0.4 eV too low to 1.4 eV too high. These figures are from before hydrogen was tethered to the anions in the melt. The channel's gap, which the barrier for electrons subtracts, is unchecked, as are the density, the permittivity and the bonds.", "properties": {}}, "caveats": ["By our own rule, a cell is partly crystallised if its cations' strongest Bragg peak is over half a perfect crystal's. Glassy ones have 0.15 to 0.4 of it, and some lie between.", "The hybrid's gaps of these glasses can miss those of real films by about 2 eV either way. Silica's is 9.9 eV against a measured 8.9 (Afanas'ev and Stesmans, 2000)."], "quench_ps": 13.8, "partly_crystallised": false, "density_g_cm3": 4.749, "optical_permittivity_zz": 3.348, "gap_ev": {"r2scan": 2.099, "hse06": 3.14, "dielectric_dependent_pbe0": 4.349, "dielectric_dependent_pbe0_with_vibrations": 4.216}, "cations": {"Al": {"anions_around": 4.545, "median_bond_angstrom": 1.807}, "Sn": {"anions_around": 5.682, "median_bond_angstrom": 2.068}}, "largest_force_left_ev_angstrom": 0.048, "structure_from_learned_potential": {"lattice_angstrom": [[11.569, 0.0, 0.0], [0.0, 11.569, 0.0], [0.0, 0.0, 11.569]], "sites_fractional": [["O", 0.6679, 0.0916, 0.2058], ["Al", 0.5626, 0.5069, 0.4902], ["O", 0.856, 0.7423, 0.5057], ["O", 0.2908, 0.5949, 0.1474], ["Al", 0.5708, 0.6397, 0.9664], ["O", 0.2976, 0.6002, 0.5621], ["Al", 0.1619, 0.3305, 0.9723], ["O", 0.9778, 0.9656, 0.4946], ["O", 0.0516, 0.191, 0.4836], ["Al", 0.3746, 0.7132, 0.4798], ["O", 0.4182, 0.0039, 0.6542], ["O", 0.5186, 0.1808, 0.4581], ["O", 0.909, 0.4055, 0.6113], ["O", 0.7915, 0.0928, 0.4958], ["O", 0.5379, 0.6544, 0.1063], ["O", 0.6683, 0.346, 0.617], ["O", 0.2205, 0.8803, 0.2162], ["O", 0.0257, 0.6861, 0.1109], ["Sn", 0.448, 0.6445, 0.246], ["Sn", 0.1546, 0.0582, 0.9478], ["O", 0.4453, 0.7476, 0.6223], ["O", 0.0703, 0.5515, 0.7268], ["O", 0.2062, 0.7529, 0.0063], ["O", 0.258, 0.6933, 0.7666], ["O", 0.8196, 0.2875, 0.3965], ["Al", 0.4542, 0.1404, 0.5929], ["Sn", 0.5759, 0.9547, 0.296], ["O", 0.7037, 0.5496, 0.9677], ["Al", 0.0542, 0.5321, 0.3578], ["Al", 0.2832, 0.4628, 0.4992], ["O", 0.7135, 0.5304, 0.4697], ["Sn", 0.2551, 0.4323, 0.2125], ["O", 0.4428, 0.6399, 0.8804], ["Al", 0.1744, 0.1061, 0.5036], ["Sn", 0.8639, 0.5755, 0.5298], ["O", 0.1925, 0.3831, 0.594], ["O", 0.9574, 0.6065, 0.9249], ["Sn", 0.0179, 0.9296, 0.665], ["O", 0.3025, 0.7075, 0.3387], ["Sn", 0.4017, 0.6048, 0.7113], ["O", 0.4623, 0.8844, 0.875], ["O", 0.1077, 0.4707, 0.9911], ["O", 0.1568, 0.1375, 0.1655], ["Sn", 0.624, 0.1655, 0.823], ["O", 0.895, 0.4235, 0.0735], ["Sn", 0.0376, 0.7882, 0.9653], ["O", 0.9149, 0.3839, 0.8521], ["Al", 0.5982, 0.8729, 0.8181], ["O", 0.5475, 0.1614, 0.9702], ["Al", 0.9182, 0.1605, 0.4239], ["Sn", 0.1796, 0.715, 0.1983], ["O", 0.465, 0.8279, 0.2572], ["O", 0.9679, 0.8887, 0.261], ["O", 0.638, 0.3539, 0.8241], ["O", 0.7256, 0.8791, 0.2513], ["Sn", 0.2788, 0.2927, 0.7177], ["Al", 0.1233, 0.6926, 0.6942], ["O", 0.0897, 0.7845, 0.577], ["O", 0.0609, 0.9452, 0.0442], ["O", 0.8651, 0.8261, 0.9322], ["O", 0.1657, 0.0131, 0.6288], ["O", 0.2996, 0.2718, 0.299], ["O", 0.854, 0.0757, 0.0377], ["Al", 0.5312, 0.383, 0.7093], ["Sn", 0.8483, 0.001, 0.8706], ["O", 0.7062, 0.4814, 0.2179], ["O", 0.0425, 0.5557, 0.5144], ["O", 0.2324, 0.9278, 0.8389], ["Sn", 0.8264, 0.003, 0.1979], ["O", 0.4664, 0.2391, 0.7129], ["O", 0.0812, 0.4843, 0.21], ["Al", 0.0397, 0.4814, 0.8561], ["Sn", 0.684, 0.23, 0.4913], ["Al", 0.6128, 0.1939, 0.1007], ["O", 0.425, 0.4644, 0.2562], ["O", 0.9378, 0.108, 0.2789], ["O", 0.6163, 0.3714, 0.3928], ["O", 0.384, 0.4311, 0.7531], ["O", 0.3124, 0.0694, 0.0166], ["O", 0.0395, 0.7872, 0.7868], ["O", 0.5474, 0.526, 0.6471], ["Al", 0.3321, 0.9086, 0.3252], ["Sn", 0.7873, 0.3974, 0.7367], ["O", 0.4135, 0.0369, 0.2745], ["Al", 0.0575, 0.4456, 0.6154], ["Sn", 0.0952, 0.0059, 0.2434], ["O", 0.2037, 0.0128, 0.3844], ["O", 0.3835, 0.8696, 0.4655], ["O", 0.2009, 0.4743, 0.3763], ["Sn", 0.3308, 0.1587, 0.1606], ["O", 0.0156, 0.0245, 0.8261], ["O", 0.0711, 0.6875, 0.3356], ["O", 0.8005, 0.576, 0.7184], ["O", 0.6026, 0.9518, 0.4725], ["O", 0.6231, 0.8833, 0.6694], ["O", 0.4251, 0.4077, 0.4931], ["O", 0.272, 0.3221, 0.0745], ["O", 0.6512, 0.7411, 0.8763], ["Al", 0.7161, 0.9866, 0.5941], ["Al", 0.0053, 0.5314, 0.0855], ["Al", 0.2826, 0.0183, 0.7264], ["Sn", 0.8848, 0.2586, 0.9852], ["O", 0.3013, 0.1809, 0.5702], ["O", 0.6335, 0.1154, 0.651], ["O", 0.7251, 0.2933, 0.0592], ["O", 0.9018, 0.5074, 0.3637], ["O", 0.8429, 0.9562, 0.6943], ["O", 0.0556, 0.2179, 0.979], ["O", 0.4975, 0.6291, 0.4184], ["Al", 0.4947, 0.8871, 0.5765], ["Al", 0.7643, 0.4359, 0.3472], ["O", 0.1546, 0.3597, 0.8216], ["O", 0.251, 0.1473, 0.8067], ["Al", 0.7433, 0.4484, 0.0824], ["Sn", 0.8053, 0.6656, 0.8692], ["Sn", 0.4626, 0.3137, 0.3413], ["Sn", 0.9886, 0.8099, 0.425], ["O", 0.4927, 0.2411, 0.1818], ["Sn", 0.3282, 0.7901, 0.8956], ["O", 0.8055, 0.1822, 0.8408], ["O", 0.6761, 0.9936, 0.8696]]}, "structure_after_r2scan": {"lattice_angstrom": [[11.523, 0.117, -0.068], [0.117, 11.57, 0.157], [-0.068, 0.157, 11.641]], "sites_fractional": [["O", 0.6668, 0.0902, 0.2047], ["Al", 0.5614, 0.5025, 0.4898], ["O", 0.8511, 0.744, 0.4981], ["O", 0.2859, 0.5994, 0.1545], ["Al", 0.5717, 0.6393, 0.9675], ["O", 0.299, 0.6009, 0.5607], ["Al", 0.1634, 0.3262, 0.9761], ["O", 0.9734, 0.9672, 0.4895], ["O", 0.0519, 0.1888, 0.4824], ["Al", 0.3768, 0.7133, 0.4788], ["O", 0.4196, 0.9998, 0.6532], ["O", 0.5187, 0.18, 0.4599], ["O", 0.9093, 0.4107, 0.614], ["O", 0.7895, 0.0905, 0.4981], ["O", 0.5298, 0.6569, 0.1034], ["O", 0.6691, 0.3408, 0.6202], ["O", 0.2171, 0.8879, 0.2144], ["O", 0.0257, 0.6863, 0.1063], ["Sn", 0.4458, 0.645, 0.2453], ["Sn", 0.1546, 0.0559, 0.9384], ["O", 0.4508, 0.743, 0.6201], ["O", 0.0707, 0.5524, 0.7281], ["O", 0.2092, 0.7538, 0.0052], ["O", 0.2596, 0.6943, 0.7634], ["O", 0.8206, 0.2866, 0.4019], ["Al", 0.4588, 0.1385, 0.5964], ["Sn", 0.578, 0.9529, 0.2974], ["O", 0.7048, 0.5492, 0.9711], ["Al", 0.053, 0.534, 0.3575], ["Al", 0.2838, 0.4643, 0.5008], ["O", 0.7126, 0.5262, 0.4709], ["Sn", 0.253, 0.434, 0.215], ["O", 0.4456, 0.6361, 0.8779], ["Al", 0.1794, 0.1087, 0.5032], ["Sn", 0.862, 0.5772, 0.5254], ["O", 0.1925, 0.3849, 0.5955], ["O", 0.9577, 0.6043, 0.9239], ["Sn", 0.0167, 0.9324, 0.6608], ["O", 0.3022, 0.7195, 0.3374], ["Sn", 0.4032, 0.6032, 0.7105], ["O", 0.4629, 0.8817, 0.8793], ["O", 0.1074, 0.4667, 0.9923], ["O", 0.1543, 0.1466, 0.1756], ["Sn", 0.6246, 0.1664, 0.8236], ["O", 0.8974, 0.4202, 0.0736], ["Sn", 0.0392, 0.7888, 0.9608], ["O", 0.9143, 0.3834, 0.8523], ["Al", 0.5977, 0.8753, 0.8197], ["O", 0.5482, 0.1648, 0.9696], ["Al", 0.9175, 0.1548, 0.4268], ["Sn", 0.1749, 0.7232, 0.1981], ["O", 0.4702, 0.8264, 0.2568], ["O", 0.972, 0.8922, 0.2584], ["O", 0.6385, 0.3556, 0.8243], ["O", 0.7304, 0.8784, 0.2566], ["Sn", 0.2799, 0.292, 0.72], ["Al", 0.1221, 0.6937, 0.6949], ["O", 0.0852, 0.7851, 0.5761], ["O", 0.0598, 0.9444, 0.032], ["O", 0.8653, 0.8253, 0.9275], ["O", 0.1664, 0.0098, 0.6245], ["O", 0.2995, 0.273, 0.3033], ["O", 0.854, 0.0742, 0.0366], ["Al", 0.531, 0.3809, 0.7094], ["Sn", 0.8508, 0.001, 0.8691], ["O", 0.7078, 0.4775, 0.2185], ["O", 0.042, 0.5595, 0.5135], ["O", 0.2355, 0.927, 0.8361], ["Sn", 0.8267, 0.003, 0.1972], ["O", 0.4676, 0.2368, 0.7159], ["O", 0.0788, 0.4849, 0.2116], ["Al", 0.0393, 0.4793, 0.8567], ["Sn", 0.6841, 0.2296, 0.4946], ["Al", 0.6104, 0.196, 0.1004], ["O", 0.4244, 0.465, 0.2559], ["O", 0.9323, 0.11, 0.2803], ["O", 0.6155, 0.3713, 0.3944], ["O", 0.3839, 0.4295, 0.7515], ["O", 0.3053, 0.0812, 0.0174], ["O", 0.0416, 0.7893, 0.785], ["O", 0.5474, 0.5222, 0.645], ["Al", 0.334, 0.9031, 0.3228], ["Sn", 0.7858, 0.4017, 0.7363], ["O", 0.4131, 0.0341, 0.2725], ["Al", 0.0576, 0.4499, 0.6171], ["Sn", 0.0946, 0.0151, 0.2537], ["O", 0.2069, 0.0127, 0.3884], ["O", 0.3871, 0.869, 0.4645], ["O", 0.2018, 0.4776, 0.3774], ["Sn", 0.328, 0.1611, 0.1641], ["O", 0.015, 0.0295, 0.8162], ["O", 0.0681, 0.6896, 0.3333], ["O", 0.7974, 0.5795, 0.7199], ["O", 0.6047, 0.9486, 0.4733], ["O", 0.6238, 0.8806, 0.6722], ["O", 0.4252, 0.4055, 0.4937], ["O", 0.2732, 0.3251, 0.0798], ["O", 0.6511, 0.7421, 0.8798], ["Al", 0.7147, 0.9838, 0.5952], ["Al", 0.0053, 0.5307, 0.0832], ["Al", 0.2834, 0.0169, 0.7216], ["Sn", 0.8848, 0.2565, 0.985], ["O", 0.303, 0.1802, 0.5742], ["O", 0.6304, 0.1127, 0.6516], ["O", 0.7258, 0.292, 0.0599], ["O", 0.9011, 0.5077, 0.3646], ["O", 0.8424, 0.9543, 0.6937], ["O", 0.0568, 0.2147, 0.9778], ["O", 0.4954, 0.6259, 0.4162], ["Al", 0.4967, 0.884, 0.576], ["Al", 0.7659, 0.4335, 0.3494], ["O", 0.1577, 0.3581, 0.8252], ["O", 0.2488, 0.1431, 0.8005], ["Al", 0.7457, 0.445, 0.0852], ["Sn", 0.8044, 0.6648, 0.8694], ["Sn", 0.4629, 0.3128, 0.3418], ["Sn", 0.9866, 0.8113, 0.4236], ["O", 0.4915, 0.2412, 0.1834], ["Sn", 0.3301, 0.7856, 0.8936], ["O", 0.8058, 0.1821, 0.8404], ["O", 0.6767, 0.9942, 0.868]]}, "run_times": ["r²SCAN and HSE06 on the channel in our DFT code, 2 runs (3 to 12 atoms): 24 to 45 s each on 16 vCPUs (AMD EPYC, Intel Xeon).", "melt, quench and vibrations of the glass with PET-MAD, 6 runs (121 atoms): 2,527 to 3,013 s each on 4 vCPUs (AMD EPYC).", "r²SCAN relaxation of the glass in our DFT code, 6 runs (121 atoms): 102 to 208 s each on 16 vCPUs (AMD EPYC, Intel Xeon).", "levels of the glass in our DFT code, once with HSE06 and twice with dielectric-dependent PBE0, 6 runs (121 atoms): 276 to 430 s each on 16 vCPUs (AMD EPYC, Intel Xeon).", "melt and quench of the film with PET-MAD, 16 runs (144 atoms): 839 to 2,381 s each on 4 vCPUs (AMD EPYC, Intel Xeon).", "relaxation of the sheet on the film with PET-MAD and D3, 16 runs (180 atoms): 289 to 838 s each on 4 vCPUs (AMD EPYC, Intel Xeon).", "r²SCAN+rVV10 relaxation of the stack in our DFT code, 16 runs (180 atoms): 81 to 252 s each on 16 vCPUs (AMD EPYC, Intel Xeon)."]}